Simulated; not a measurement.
{"formula": "Ca3SnH2", "space_group": "Cmcm", "property": "orbital make-up of the electronic states", "method": {"name": "r²SCAN, with Löwdin's projections of the states", "program": "our DFT code", "known_error": "In our tests on 61 crystals, our DFT code and VASP agreed within 0.05 eV on a centre and 1 point on a share nine times in ten, but another choice of orbitals often changes a share by 10 to 60% of itself, and typically moves a centre by 0.1 eV, or by 0.3 for an early metal's d and 0.7 for a metal's p."}, "notes": ["Our DFT code projects the states on free atoms' orbitals, made orthogonal by Löwdin's method, and our own script averages over energy, so counts and shares are approximate.", "A shell's centre is the mean energy of the middle 80% of its filled states, over all its element's atoms, and its marks are the means around their 10% and 90% points. Its count includes its share of the bonds, so a formally empty shell has one too.", "Energies are from the valence-band top, and states are counted down to −12 eV, or −17 for Sn 5s and Sn 5p. A shell may have gaps between its marks, so its centre is a mean and needn't be a level. Weight in a distant band can pull a mark far out, and the centre too.", "The shares of the highest filled and the lowest empty state are means over any states that are degenerate with them. Those within 0.3 eV can differ, since a flatter band nearby can outweigh that state.", "The rest of the states lies in shells that aren't named, such as most elements' outer s, or in no orbital, as between the atoms. Most metals' empty p shells aren't projected on, so their neighbours' counts and shares take in part of that weight.", "The empty d shell of Ca is projected on for the shares, and not for the counts.", "The d shell of Ca is wide enough to take in part of the neighbours' states, so its weight in the filled states can be too high.", "These states are calculated without spin–orbit coupling, which would split Sn 5p."], "caution": "The crystal's structure or ground state is in some doubt; see the notes after the results.", "values": {"filled_shells": {"Sn 5s": {"electrons_per_atom": 1.7, "centre_eV": -6.4, "lower_mark_eV": -6.8, "upper_mark_eV": -5.2}, "Sn 5p": {"electrons_per_atom": 4.5, "centre_eV": -0.93, "lower_mark_eV": -1.8, "upper_mark_eV": -0.3}, "H 1s": {"electrons_per_atom": 1.7, "centre_eV": -4.1, "lower_mark_eV": -5.2, "upper_mark_eV": -2.7}}, "shares_within_0.3_eV_of_the_valence_band_top_percent": {"Sn 5p": 60, "Ca 3d": 34, "H 1s": 2, "the rest": 3}, "shares_within_0.3_eV_of_the_conduction_band_bottom_percent": {"Ca 3d": 75, "Sn 5p": 3, "H 1s": 1, "the rest": 21}, "shares_of_the_highest_filled_state_percent": {"Sn 5p": 64, "Ca 3d": 27, "H 1s": 5, "the rest": 4}, "shares_of_the_lowest_empty_state_percent": {"Ca 3d": 76, "the rest": 24}}, "structure": {"cell": {"a": 8.852, "b": 11.364, "c": 5.233}, "sites": [["Ca", "4c", 0, 0.1094, 0.25], ["Ca", "8g", 0.2027, 0.3891, 0.25], ["Sn", "4c", 0, 0.6932, 0.25], ["H", "8e", 0.1516, 0, 0]], "relaxed_in": "r²SCAN", "starting_structure": "a measured one from the Crystallography Open Database"}, "ground_state": {"method": "r²SCAN", "program": "our DFT code", "energy_above_hull_meV_per_atom": 0, "magnetic_order": "none"}, "notes_on_the_results": {"notes": ["The remaining notes are on the crystal's structure and ground state.", "In r²SCAN, a gap as narrow as this crystal's is often half the real one, or less."]}, "run_times": {"this_property": ["Our DFT code, r²SCAN single point with density of states, 2 runs (12 atoms, 150 k-points, 704-point k-mesh for the density of states): 16 to 17 s each on 16 vCPUs (AMD EPYC).", "Of these, the runs added for the analysis of the shells (methods run: r²SCAN) used 4.3 vCPU-minutes.", "Of these, the runs added for the analysis of the band edges (methods run: r²SCAN) used 4.5 vCPU-minutes.", "A calculation may also rest on runs that weren't added for it."]}}